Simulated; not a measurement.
{"formula": "Au3Zn4", "space_group": "Immm", "property": "optical response and colour of a metal", "method": {"name": "r²SCAN", "program": "dft", "known_error": "In our tests on 21 metals, its reflectance near 633 nm missed the measured one by 4 percentage points in the median, but by 19 to 28 in copper, TiN and AuAl₂, and in an earlier test by 38 in VN."}, "notes": ["The spectrum is that of independent particles, without local fields or spin–orbit coupling. The free electrons' damping isn't calculated, but taken as 0.1 eV. The transitions between bands are smeared by 0.1 eV, and their lifetimes, which would smooth peaks and dips, are left out.", "A reflectance is a flat surface's at normal incidence, and the colour is that of its mirror reflection in daylight. They and ε are means over polarisations. The film is free-standing and has that mean ε, and the sunlight is AM1.5G. The sphere is far smaller than the wavelength, and a value for a range is a mean over photon energy.", "r²SCAN puts the filled d bands of Au too high, so any transitions from them begin too low, in a true metal by some tenths of an eV.", "The lowest plasmon is taken as the first energy at which ε₁ rises through zero with an ε₂ under 2, or under 5 if that zero is sharp."], "structure": {"cell": {"a": 3.21, "b": 3.439, "c": 19.661}, "sites": [["Au", "2a", 0, 0, 0], ["Au", "4i", 0, 0, 0.1477], ["Zn", "4i", 0, 0, 0.2852], ["Zn", "4i", 0, 0, 0.4279]], "relaxed_in": "r²SCAN", "starting_structure": "a calculated one from the Alexandria database"}, "values": {"unscreened_plasma_energy_of_free_electrons_eV": 8.18, "least_unscreened_plasma_energy_over_polarisations_eV": 7.02, "polarisation_of_plasmon_and_onset": "along b", "lowest_plasmon_eV": null, "interband_onset_eV": null, "reflectance_percent": {"450 nm": 67, "550 nm": 72, "633 nm": 80, "650 nm": 82}, "permittivity_at_633_nm": {"ε1": -19, "ε2": 11}, "interband_ε2": {"0.5 eV": 87, "0.75 eV": 56, "1 eV": 40, "1.25 eV": 23, "1.5 eV": 16, "2 eV": 9.9, "3 eV": 8.8, "5 eV": 3.8}, "plasmonic_quality_−ε1/ε2_at_633_nm": 1.8, "colour_CIELAB": {"L*": 88, "a*": 2, "b*": 5, "C*": 5}, "sunlight_absorbed_by_an_opaque_piece_percent": 19, "daylight_through_a_10_nm_film_percent": 29, "width_of_hyperbolic_range_eV": 0.0, "absorption_of_a_small_sphere_in_water_um2_per_um3": {"400 to 700 nm": 15, "700 to 1350 nm": 1.6}, "mean_interband_ε2_from_800_to_2500_nm": 41}, "ground_state": {"method": "r²SCAN", "program": "dft", "energy_above_hull_meV_per_atom": 17, "magnetic_order": "none"}, "notes_on_the_results": {"notes": ["The free electrons' plasma energy is 8.18 eV (8.6 along a, 8.8 along b and 7.0 along c). The plasmon is given for light polarised along b, where the crystal conducts best. That polarisation's ε₁ first rises through zero at 7.66 eV, but with an ε₂ of 2.7 that is too damped to count as a plasmon. With such a loss a zero counts only if its width is under a fifth of its energy, and this one's width is 4.22 eV. That polarisation has no plasmon up to 20 eV.", "For light polarised along b, the ε₂ of the transitions between bands is already over 1 at 0.3 eV, the lowest energy that is looked at, so no onset is given.", "At 633 nm, by axis, ε is −25 + 12i along a, −23 + 12i along b and −11 + 7.9i along c. Depending on the polarisation, it reflects 85% along a, 83% along b and 72% along c, a contrast of 12 points by the unrounded values.", "The absorption of a small sphere of it in water has no strong, clear peak between 0.5 and 5 eV, but rises to 124 μm² per μm³ by 5 eV. The sphere's plasmon needs ε₁ near −3.5 and a small ε₂.", "From 7.57 eV to 7.94 eV, ε₁ is negative for one polarisation and positive for another. But to count as hyperbolic it has to be larger in size than ε₂ in both, and no such range is 0.05 eV wide. Within that stretch it comes nearest at 7.68 eV, where ε is −0.10 + 2.8i along a, 0.02 + 2.7i along b and 0.11 + 3.2i along c."]}, "run_times": {"this_property": ["r²SCAN single point with independent-particle optics (7 atoms, 640 k-points, 34 empty bands): 30 min on 4 vCPUs (AMD EPYC)."]}}